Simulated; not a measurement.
{"formula": "C16H24Br4N2Zn", "space_group": "P1", "property": "orbital make-up of the electronic states", "method": {"name": "r²SCAN+rVV10, with Löwdin's projections of the states", "program": "our DFT code", "known_error": "In our tests on 61 crystals, our DFT code and VASP agreed within 0.05 eV on a centre and 1 point on a share nine times in ten, but another choice of orbitals often changes a share by 10 to 60% of itself, and typically moves a centre by 0.1 eV, or by 0.3 for an early metal's d and 0.7 for a metal's p."}, "notes": ["Our DFT code projects the states on free atoms' orbitals, made orthogonal by Löwdin's method, and our own script averages over energy, so counts and shares are approximate.", "A shell's centre is the mean energy of the middle 80% of its filled states, over all its element's atoms, and its marks are the means around their 10% and 90% points. Its count includes its share of the bonds, so a formally empty shell has one too.", "In our tests against measurement (in arXiv:1505.05245 and arXiv:2007.11150), r²SCAN put the d states of Zn and Cd 1.6 to 3.2 eV too high.", "Energies are from the valence-band top, and states are counted down to −12 eV, or −17 for Zn 3d. A shell may have gaps between its marks, so its centre is a mean and needn't be a level. Weight in a distant band can pull a mark far out, and the centre too.", "The shares of the highest filled and the lowest empty state are means over any states that are degenerate with them. Those within 0.3 eV can differ, since a flatter band nearby can outweigh that state.", "The rest of the states lies in shells that aren't named, such as most elements' outer s, or in no orbital, as between the atoms. Most metals' empty p shells aren't projected on, so their neighbours' counts and shares take in part of that weight.", "These states are calculated without spin–orbit coupling, which would split Br 4p.", "The remaining notes are on the crystal's structure and ground state.", "In a crystal of molecules, the gap in r²SCAN+rVV10 was typically 35 to 45% narrower than by G₀W₀ in our tests."], "caution": "Some of these results are doubtful; see the notes after them.", "values": {"filled_shells": {"N 2p": {"electrons_per_atom": 3.5, "centre_eV": -6.77, "lower_mark_eV": -10.6, "upper_mark_eV": -2.4}, "H 1s": {"electrons_per_atom": 0.6, "centre_eV": -4.95, "lower_mark_eV": -9.2, "upper_mark_eV": -3.0}, "Zn 3d": {"electrons_per_atom": 10.0, "centre_eV": -4.93, "lower_mark_eV": -5.0, "upper_mark_eV": -4.3}, "C 2p": {"electrons_per_atom": 2.8, "centre_eV": -4.68, "lower_mark_eV": -8.2, "upper_mark_eV": -1.7}, "Br 4p": {"electrons_per_atom": 5.7, "centre_eV": -0.68, "lower_mark_eV": -2.4, "upper_mark_eV": -0.1}}, "shares_within_0.3_eV_of_the_valence_band_top_percent": {"Br 4p": 93, "C 2p": 3, "Zn 3d": 2, "the rest": 1}, "shares_within_0.3_eV_of_the_conduction_band_bottom_percent": {"C 2p": 68, "N 2p": 19, "H 1s": 8, "the rest": 4}, "shares_of_the_highest_filled_state_percent": {"Br 4p": 94, "Zn 3d": 3, "C 2p": 2, "the rest": 1}, "shares_of_the_lowest_empty_state_percent": {"C 2p": 65, "N 2p": 19, "H 1s": 10, "the rest": 5}}, "structure": {"cell": {"a": 7.2, "b": 8.933, "c": 9.086, "alpha": 101.66, "beta": 113.76, "gamma": 95.59}, "sites": [["N", "1a", 0.0039, -0.0063, 0.0007], ["N", "1a", 0.4192, 0.812, 0.7784], ["H", "1a", 0.0525, 0.6806, 0.023], ["H", "1a", 0.0253, 0.1186, 0.5401], ["H", "1a", 0.0784, 0.1659, 0.8312], ["H", "1a", 0.1192, 0.3451, 0.2611], ["H", "1a", 0.1367, 0.5286, 0.7482], ["H", "1a", 0.2287, 0.2634, 0.5598], ["H", "1a", 0.2422, 0.3189, 0.0122], ["H", "1a", 0.3386, 0.516, 0.6844], ["H", "1a", 0.3735, 0.4863, 0.8811], ["H", "1a", 0.3677, 0.019, 0.5952], ["H", "1a", 0.3844, 0.7589, 0.6557], ["H", "1a", 0.3994, 1.0021, 0.294], ["H", "1a", 0.4119, 0.7211, 0.1135], ["H", "1a", 0.5443, 0.1765, 0.7647], ["H", "1a", 0.5673, 0.1674, 0.0376], ["H", "1a", 0.5801, 0.158, 0.3024], ["H", "1a", 0.6322, 1.016, 0.6811], ["H", "1a", 0.6575, 0.9869, 0.3599], ["H", "1a", 0.837, 0.6666, 0.0677], ["H", "1a", 0.815, 0.7018, 0.8751], ["H", "1a", 0.9841, 0.9424, 0.8816], ["H", "1a", 0.9716, 0.2911, 0.4758], ["H", "1a", 0.9744, 0.3153, 0.9125], ["H", "1a", 0.9663, 0.8893, 0.3202], ["Zn", "1a", 0.6445, 0.5833, 0.4518], ["C", "1a", -0.0073, 0.9648, 0.2479], ["C", "1a", 0.0452, 0.1268, 0.3125], ["C", "1a", 0.0572, 0.1511, 0.057], ["C", "1a", 0.0779, 0.219, 0.2146], ["C", "1a", 0.0679, 0.2029, 0.482], ["C", "1a", 0.0896, 0.2417, 0.9459], ["C", "1a", 0.3052, 0.5529, 0.7914], ["C", "1a", 0.3877, 0.7218, 0.872], ["C", "1a", 0.4294, 0.7928, 0.035], ["C", "1a", 0.4817, 0.9687, 0.8317], ["C", "1a", 0.4933, 0.9544, 0.0975], ["C", "1a", 0.5081, 0.0507, 0.7125], ["C", "1a", 0.5174, 0.0417, 0.9924], ["C", "1a", 0.5355, 0.0317, 0.2723], ["C", "1a", 0.9134, 0.7277, 0.0087], ["C", "1a", 0.9707, 0.8978, 0.0893], ["Br", "1a", 0.3126, 0.6603, 0.3799], ["Br", "1a", 0.6818, 0.4693, 0.206], ["Br", "1a", 0.68, 0.4058, 0.6218], ["Br", "1a", 0.9091, 0.8242, 0.6062]], "relaxed_in": "r²SCAN+rVV10", "starting_structure": "a measured one from the Crystallography Open Database"}, "ground_state": {"method": "r²SCAN+rVV10", "program": "our DFT code", "energy_above_hull_meV_per_atom": 84, "magnetic_order": "none"}, "notes_on_the_results": {"notes": ["What a shell has below the lowest energy that is counted, as in the 2s bands of N, O and F, is left out, so its count can be short. That limit may run through a band here, so the marks and centres of N 2p may depend on it.", "The remaining notes are on the crystal's structure and ground state.", "Its volume ends 6% smaller than in the measured structure from which it began. The calculation leaves out thermal and zero-point expansion."]}, "run_times": {"this_property": ["Our DFT code, r²SCAN+rVV10 single point with density of states (47 atoms, 36 k-points, 441-point k-mesh for the density of states): 2.8 min on 16 vCPUs (AMD EPYC)."]}}